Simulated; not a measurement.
{"formula": "CaHfTi2O7", "space_group": "P-1", "property": "point defect", "of": {"defect": "Ti vacancy", "site": ["Ti", "2i", 0.0838, 0.4774, 0.2531]}, "method": {"name": "r²SCAN supercell at one k-point, searched from several starting structures in PBEsol, corrected for its size, and set against HSE06's band edges", "program": "VASP 6.6.1, with our DFT code for the band edges and the permittivity, and pydefect 0.10.1 for the correction"}, "notes": ["At a charge of −2 or above, the vacancy's holes can bond the anions around it in many ways. So further starting structures brought those anions together, or moved one towards the empty site. The most promising new structures, if any, were also relaxed in r²SCAN, and count where it finds them clearly lower. A still lower one isn't ruled out.", "The remaining notes are on the crystal's structure and ground state.", "In a wide-gap oxide of Ti, V, Nb, Ta, Mo or W, the gap in r²SCAN is typically 0 to 15% below the measured edge of absorption, by our tests."], "caution": "Some of these results are doubtful; see the notes after them.", "values": {"host_band_gap_eV": 4.63, "stable_charges": null, "transition_levels": [{"charges": "+4/+3", "above_valence_band_eV": 0.57, "below_conduction_band_eV": 4.06}, {"charges": "+3/+2", "above_valence_band_eV": null, "below_conduction_band_eV": null}, {"charges": "+2/+1", "above_valence_band_eV": null, "below_conduction_band_eV": null}, {"charges": "+1/0", "above_valence_band_eV": 1.46, "below_conduction_band_eV": 3.17}, {"charges": "0/-3", "above_valence_band_eV": 1.76, "below_conduction_band_eV": 2.87}, {"charges": "-3/-4", "above_valence_band_eV": 1.78, "below_conduction_band_eV": 2.85}], "formation_energy_with_fermi_level_at_valence_band_top_eV": {"+4": 0.64, "+3": 1.21, "+2": null, "+1": 3.82, "0": 5.27, "-1": 7.18, "-2": 8.93, "-3": 10.56, "-4": 12.34}, "formation_energy_with_fermi_level_in_mid_gap_eV": 3.07, "growth_for_these_energies": {"favours_the_defect": "most", "chemical_potentials_from_elements_at_0_K_eV": {"Ti": -7.88}, "in_equilibrium_with": ["O₂ gas at 1000 K and 1 bar", "solid HfO₂ from the Materials Project", "solid CaTiO₃ from the Materials Project"]}, "opposite_growth": {"chemical_potentials_from_elements_at_0_K_eV": {"Ti": -1.42}, "in_equilibrium_with": ["solid HfO₂ from the Materials Project", "solid CaTiO₃ from the Materials Project", "solid Ti₂O₃ from the Materials Project"], "adds_to_formation_energy_eV": 6.46}, "unpaired_electrons": {"+4": 0, "+3": 1, "+2": 0, "+1": 1, "0": 2, "-3": 1, "-4": 0}, "capture_of_a_carrier": {"charge_before": 0, "captures": "electron", "zero_phonon_line_eV": 2.73, "relaxation_energy_eV": 1.23, "mean_phonon_energy_meV": 62, "huang_rhys_factor": 19.7, "classical_barrier_to_nonradiative_capture_eV": 0.46, "emission_peak_if_radiative_eV": 1.5, "emission_width_at_300_K_eV": 0.71}}, "structure": {"cell": {"a": 7.188, "b": 7.216, "c": 11.335, "alpha": 81.03, "beta": 80.87, "gamma": 60.64}, "sites": [["Ca", "2i", 0.0002, 0.2451, 0.0095], ["Ca", "2i", 0.2527, 0.4995, 0.4998], ["Hf", "2i", 0.2544, 0.9989, 0.4756], ["Hf", "2i", 0.4993, 0.7551, 0.9739], ["Ti", "2i", 0.0838, 0.4774, 0.2531], ["Ti", "2i", 0.1272, 0.8768, 0.2454], ["Ti", "2i", 0.3589, 0.6341, 0.7475], ["Ti", "2i", 0.374, 0.1287, 0.7515], ["O", "2i", 0.0381, 0.882, 0.4178], ["O", "2i", 0.0666, 0.2226, 0.7858], ["O", "2i", 0.0775, 0.838, 0.7825], ["O", "2i", 0.1111, 0.3256, 0.4015], ["O", "2i", 0.1655, 0.3927, 0.1032], ["O", "2i", 0.2111, 0.8764, 0.0706], ["O", "2i", 0.2444, 0.4458, 0.7219], ["O", "2i", 0.2991, 0.5553, 0.2784], ["O", "2i", 0.3397, 0.9248, 0.2933], ["O", "2i", 0.3774, 0.1166, 0.5823], ["O", "2i", 0.3798, 0.705, 0.5734], ["O", "2i", 0.3808, 0.1247, 0.9207], ["O", "2i", 0.3841, 0.5344, 0.9163], ["O", "2i", 0.4438, 0.8353, 0.792]], "relaxed_in": "r²SCAN", "starting_structure": "a guess, made by putting other elements into another crystal's structure, and relaxing or resizing it with learned potentials"}, "ground_state": {"method": "r²SCAN", "program": "our DFT code", "energy_above_hull_meV_per_atom": 0, "magnetic_order": "none"}, "notes_on_the_results": {"notes": ["Charges from +4 to −4 were calculated, in a supercell of 132 atoms whose images lie 12.4 Å apart. There, at one mean-value k-point, away from Γ, VASP relaxed 85 defect structures with PBEsol, and then, with r²SCAN, the best at each charge that the defect held. A relaxation stops, often at its first step in the second functional, once it is predicted to gain under 4 meV more in the first or 8 meV in the second, and that gain is counted. One that runs out of steps may have up to 50 meV left. The size correction (after Kumagai and Oba) uses a static permittivity of 37 to 56 by axis. Of three sites it is on the one that is lowest at a charge of −4, by 0.93 and 1.63 eV in PBEsol. Its other charges were started only there, and on another site its levels may differ. Of the four sites that Ti has, only three were calculated.", "Aligned by the mean electrostatic potential, HSE06's valence-band top lies 0.68 eV below r²SCAN's, and its conduction-band bottom 0.56 eV above r²SCAN's, whose gap is 3.39 eV with the supercell's settings. These values leave out spin–orbit coupling, which hardly changes the ground state's gap. Unless it is said below, a deep level stays put while those edges move, so its depth changes by that edge's shift.", "The level (0/−3) takes more than one electron at once (negative U), and there the charge −1 lies 0.14 eV higher and −2 lies 0.14 eV higher.", "At a charge of −4, its 5 nearest O (at first 1.81 to 2.12 Å away) move by up to 0.5 Å outwards. At a charge of −3, with one unpaired electron and 76% of the atoms' spin on one O, its 5 nearest O (at first 1.81 to 2.12 Å away) move by up to 0.5 Å outwards. At a charge of 0, with two unpaired electrons and 89% of the atoms' spin on three O, one O atom nearby moves 1.6 Å towards the site, and then has 1 O at 1.30 Å. At a charge of +1, with one unpaired electron and 69% of the atoms' spin on two O, one O atom nearby moves 2.1 Å, into the empty site, and then has 2 O at 1.37 Å. At a charge of +3, with one unpaired electron and 78% of the atoms' spin on two O, one O atom nearby moves 1.5 Å towards the site, and then has 2 O at 1.33 to 1.42 Å, while 2 other O atoms move 0.8 to 0.9 Å, and 5 atoms have between them formed 3 O–O bonds of 1.33 to 1.50 Å.", "At a charge of +2 it or the atoms near it can rearrange, but the best such structure that was found misses being stable by 0.36 eV where it comes nearest: one O atom nearby moves 1.8 Å, into the empty site, and then has 2 O at 1.35 to 1.43 Å, while one other O atom moves 1.4 Å towards the site.", "At a charge of 0 the defect can capture an electron from the conduction-band bottom, which frees 2.73 eV. The atoms then move, by 2.4 amu^½ Å in mass-weighted distance, and give 1.23 eV to phonons, so the emission peaks at 1.50 eV. Of that relaxation, 0.28 eV is the correction for the cell's size, mostly for the ions' polarisation beyond it. The motion and its forces are only those within the cell. By the forces that set off that motion, the phonons' mean energy is 62 meV, and so the Huang–Rhys factor is 20. That makes the band 0.65 eV wide at half its height in the cold, and 0.71 eV at 300 K. The two states' parabolas cross 0.46 eV up, which is the classical barrier to capture without light. Any error in HSE06's gap passes into these energies. This capture is at the level (0/−1), 1.90 eV above the valence-band top and 2.73 eV below the conduction-band bottom. That isn't among the levels above, since the state at a charge of −1 misses being stable by 0.14 eV where it comes nearest. In that state, with one unpaired electron and 65% of the atoms' spin on one O, one O atom nearby moves 1.5 Å, and then has 1 O at 1.36 Å. Stiff modes rule the phonons' mean energy, so the Huang–Rhys factor is a lower bound. The electron is taken from its band's edge, though by this method it first traps itself in this crystal, by 0.59 eV, which would lower the zero-phonon line by as much. In our tests in GaN, this method's emission peaks were 0.15 to 0.9 eV too low.", "The closed shell at a charge of +2 came out unstable beside a stable open one, from whose structure it wasn't started. So a lower form or spin of it may have been missed, and its energy and levels aren't settled.", "These numbers aren't settled, and are only for information. The charges that came out stable are +4, +3, +1, 0, −3 and −4. With the Fermi level at the valence-band top, the formation energy came out at 2.87 eV at a charge of +2. Counted from the valence-band top, the runs put the level (+3/+1) at 1.30 eV.", "O₂ is taken as no richer than at 1000 K and 1 bar, and all else is at 0 K. With the Fermi level less than 1.55 eV below the conduction-band bottom its energy is below zero, so it would form until it had pushed the Fermi level back.", "The level (+4/+3) lies inside r²SCAN's own valence band, and would leave the gap if it moved with that edge to HSE06's. By this method, the last hole at a charge of +4 is bound hardly more deeply, if at all, than one that traps itself in the perfect crystal, which gains 0.81 eV with its self-interaction avoided. So it may belong or pass to the host, and that charge may not be stable. Its structure at a charge of +4 isn't described here, and may differ by bonds that are broken or made. Each charge's spin was chosen at a k-point that splits degenerate levels, and in PBEsol unless another came close there, so a higher one may be the true one. Only the nearest neighbours are listed, so longer bonds may be left out. In such a compound of Ti, HSE06's gap may be too wide as well as too narrow, and the levels' depths err with it. The edges' error also passes into the formation energies of charged states, and of those with a shallow or localised carrier."], "on_the_method": {"known_error": "This sort of defect wasn't checked systematically, but donors' levels deeper than 0.1 eV were 0.4 eV from measured ones on average, and anion vacancies' 0.6 eV; formation energies were 0.5 eV off for Schottky and Frenkel pairs, nearly all in halides, and a like calculation of neutral oxygen vacancies was 0.8 eV off."}}, "run_times": {"this_property": ["Our DFT code, r²SCAN single point (44 atoms, 24 k-points): 7 s on 16 vCPUs (AMD EPYC).", "Our DFT code, HSE06 single point with band energies (44 atoms, 12 k-points, bands at 5 k-points): 4.2 min on 16 vCPUs (AMD EPYC).", "Our DFT code, r²SCAN single point with band energies (44 atoms, 48 k-points, bands at 4 k-points): 13 s on 16 vCPUs (AMD EPYC).", "Our DFT code, r²SCAN DFPT Γ-point phonons, permittivity and Born charges with their ground state (44 atoms, 24 k-points, further k-points of its own for the field's response): 12 min on 16 vCPUs (Intel Xeon).", "pydefect, finite-size charge corrections, 84 runs: 1 to 4 s each on 4 vCPUs, summing to 3.0 min.", "Its runs, timed or not, include those on the perfect crystal, and any on an element, but not those behind its hull of competing phases."]}}